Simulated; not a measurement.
{"formula": "MgNi2RuC", "space_group": "P4/mmm", "property": "optical response and colour of a metal", "method": {"name": "r²SCAN", "program": "dft", "known_error": "In our tests on 21 metals, its reflectance near 633 nm missed the measured one by 4 percentage points in the median, but by 19 to 28 in copper, TiN and AuAl₂, and in an earlier test by 38 in VN."}, "notes": ["The spectrum is that of independent particles, without local fields or spin–orbit coupling. The free electrons' damping isn't calculated, but taken as 0.1 eV. The transitions between bands are smeared by 0.1 eV, and their lifetimes, which would smooth peaks and dips, are left out.", "A reflectance is a flat surface's at normal incidence, and the colour is that of its mirror reflection in daylight. They and ε are means over polarisations. The film is free-standing and has that mean ε, and the sunlight is AM1.5G. The sphere is far smaller than the wavelength, and a value for a range is a mean over photon energy. The dip is the lowest clear local minimum from 390 to 750 nm, and its place is only rough.", "The lowest plasmon is taken as the first energy at which ε₁ rises through zero with an ε₂ under 2, or under 5 if that zero is sharp. The strongest peak of energy loss can lie far higher. Over 8 eV ε₁ often grazes zero, so the plasmon can be many eV wide, and another zero could have counted. Its energy hasn't been tested against measurement."], "structure": {"cell": {"a": 3.807, "c": 3.976}, "sites": [["Mg", "1a", 0, 0, 0], ["Ni", "2e", 0, 0.5, 0.5], ["Ru", "1c", 0.5, 0.5, 0], ["C", "1d", 0.5, 0.5, 0.5]], "relaxed_in": "r²SCAN", "starting_structure": "a calculated one from the Alexandria database"}, "values": {"unscreened_plasma_energy_of_free_electrons_eV": 1.56, "least_unscreened_plasma_energy_over_polarisations_eV": 1.39, "polarisation_of_plasmon_and_onset": "along c", "lowest_plasmon_eV": 16.39, "interband_onset_eV": null, "reflectance_percent": {"450 nm": 45, "550 nm": 58, "633 nm": 60, "650 nm": 61}, "permittivity_at_633_nm": {"ε1": -5.2, "ε2": 22}, "dip_in_reflectance": {"wavelength_nm": 390, "reflectance_percent": 35}, "interband_ε2": {"0.5 eV": 78, "0.75 eV": 37, "1 eV": 25, "1.25 eV": 37, "1.5 eV": 36, "2 eV": 21, "3 eV": 7.7, "5 eV": 5.9}, "plasmonic_quality_−ε1/ε2_at_633_nm": 0.23, "colour_CIELAB": {"L*": 80, "a*": -2, "b*": 12, "C*": 13}, "sunlight_absorbed_by_an_opaque_piece_percent": 43, "daylight_through_a_10_nm_film_percent": 26, "width_of_hyperbolic_range_eV": 0.0, "absorption_of_a_small_sphere_in_water_um2_per_um3": {"400 to 700 nm": 21, "700 to 1350 nm": 3.9}, "mean_interband_ε2_from_800_to_2500_nm": 39}, "ground_state": {"method": "r²SCAN", "program": "dft", "energy_above_hull_meV_per_atom": 11, "magnetic_order": "none"}, "notes_on_the_results": {"notes": ["The free electrons' plasma energy is 1.56 eV (1.4 across c and 1.8 along c). The plasmon is given for light polarised along c, where the crystal conducts best. That polarisation's ε₁ first rises through zero at 0.10 eV, but with an ε₂ of 229 that is too damped to count as a plasmon. The lowest zero that is sharp, or has little loss, is the plasmon at 16.39 eV.", "Up to 8 eV, the mean ε₂ of the transitions between bands has local peaks of 40 at 1.4 eV, 12 at 4.4 eV and 6.7 at 7.1 eV. For light polarised along c, the ε₂ of the transitions between bands is already over 1 at 0.3 eV, the lowest energy that is looked at, so no onset is given. A clear window, in which it stays under 1 just above the plasmon, is looked for only where the plasmon lies under 5 eV.", "Between 0.5 and 5 eV, a small sphere of it in water absorbs with its most prominent peak at 3.92 eV, where its cross-section for each volume is 37 μm² per μm³ and ε is 0.64 + 6.8i for the polarisation that absorbs most. By 5 eV that cross-section has risen further, to 62. The sphere's plasmon needs ε₁ near −3.5 and a small ε₂.", "From 4.79 eV to 5.76 eV, ε₁ is negative for one polarisation and positive for another, and that is the widest of several such stretches. But to count as hyperbolic it has to be larger in size than ε₂ in both, and no such range is 0.05 eV wide. Within that stretch it comes nearest at 5.12 eV, where ε is 1.9 + 6.0i across c and −2.1 + 6.3i along c."]}, "run_times": {"this_property": ["r²SCAN single point with independent-particle optics (5 atoms, 1,008 k-points, 252-point k-mesh for the optics, 69 bands, k·p interpolation between the k-points): 33 s on 4 vCPUs (AMD EPYC)."]}}